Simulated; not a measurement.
{"material": "amorphous SiO₂/largely crystalline HfO₂ with an oxide layer of Dy, at 10.9×10¹⁴ cations/cm²", "family": "thinner and thicker dipole layers between amorphous silica and largely crystalline hafnia", "design": {"dopant": "Dy", "codopant": null, "share": 50, "cations": 12}, "added_cations_1e14_per_cm2": {"Dy": 10.88}, "method": "Learned potentials made this structure. NEP89 quenched the two films, and PET-MAD relaxed them, and then, with every mass set to 25 u, melted the middle of the stack at 5000 K, held it at 3200 K for 4.5 ps, cooled it to 1400 K in 9 ps and then to 100 K, and relaxed it. r²SCAN in our DFT code at 500 eV (PAW, Γ point, dipole correction) then relaxed it for up to 12 steps, towards 0.12 eV/Å. Atoms tagged 0 stayed where the potentials put them, and those tagged 2 moved as one body. The undoped stacks' and crystalline oxides' values were calculated beforehand in our DFT code, with the same PAW files. A threshold shift is the vacuum step of a blank, which is the same stack with a layer of HfO₂, less this stack's. The learned potential is poor for open 4f shells, so it melted Y in place of Dy, and only the DFT relaxation tells the two apart. There Dy is trivalent, with its 4f electrons held in the core, so their levels are left out of the gap. The blank's layer has as many cations as this one. What HSE06 adds to the blank is taken from a blank with eight. No cell was tested for whether bonds still join the silica to the hafnia.", "check_against_measurements": "At this dose the method failed its check. With La, Al and Y, mean shifts from the blank were 0.37 V off, where predicting no shift gives 0.29, though the three came out in the measured order. From the stack with no layer, which wasn't the check's zero, they were 0.20 V off. The measured values were interpolated or scaled from other doses, and the other elements and quantities are unchecked at this one. Measured with Dy alone, in other stacks: about −0.25 V from a 1 nm cap, of which an unknown share reached the interface (Van Elshocht et al., Journal of Vacuum Science and Technology B 27, 209, 2009).", "limits": "There is no silicon channel, gate metal or fixed charge, and the layer was put at the interface by hand. The potentials have no explicit long-range electrostatics. PET-MAD's energies favour large dipoles more than r²SCAN's do, so it probably exaggerates differences between layers. The slab's free faces can set its gap. The melt's height is fixed by an assumed volume for each oxide, which the added thickness mostly repeats.", "note": "This is one small glass. Its step scatters from glass to glass by 0.6 to 1.2 V, depending on the layer, so only the mean of many is a prediction. A state's shares are as our DFT code divides it among the atoms, and another division would give other shares.", "caution": "Some of these results are doubtful; see the notes after them.", "zero_of_the_shifts": "The blank only adds HfO₂ to HfO₂, which should shift nothing, yet its vacuum step lies 0.41 ± 0.05 V from that of the stack with no layer, for an unknown cause. So the zero of these shifts is unsure by about that much, and those from the blank were mostly more negative than the measured ones.", "threshold_shift_of_all_cells_V": {"mean": -0.648, "standard_error": 0.07, "cells": 127, "mean_from_the_stack_with_no_layer": -0.243}, "r2SCAN": {"vacuum_step_hafnia_less_silica_eV": 0.097, "slab_gap_eV": 3.864, "highest_filled_state_shares": {"O": 0.95, "Si": 0.0, "Hf": 0.04, "Dy": 0.0}, "lowest_empty_state_shares": {"O": 0.7, "Si": 0.11, "Hf": 0.01, "Dy": 0.18}, "threshold_shift_V": -2.042, "largest_force_left_eV_per_angstrom": 0.104, "dopants": {"Dy": {"effective_coordination_number": 5.15, "oxygen_bond_angstrom": 2.254, "share_of_its_oxygens_on_Si": 0.54, "share_of_its_oxygens_on_Hf": 0.44}}, "Si_O_Si_bridges": 39, "oxygens_on_one_Si": 18, "O_O_bonds": 0}, "structure_from_the_learned_potentials": {"cell_angstrom": [10.5, 10.5, 30.0], "elements": "O O O O O Si Si O O O O O O O Si O O Si O O O Si Si Si Si O O Si O O O Si O Si O O O O O O O Si O O O Si O Si O O Si Si O O Si O Si O O Si Si O O O Si O Si O O Si O Si Hf Hf Hf Hf Hf O O O O Hf O O Hf O Hf Hf Hf O O O O Hf O Hf O O O O O O O O O O O O O O O Hf Hf O Hf O Hf O O O Hf O Hf O O O O Hf O Hf O Hf Hf Hf O O O O O O O O O Hf O Dy Dy O O O O Dy Dy O O Dy O O Dy O Dy O Dy Dy O O O O Dy O O Dy O Dy", "tags": "111011110011111000011110100010110000011011011000010000010010110001100001212121212122212122111222111222212211211212212212111122111111212212212211111111111111111111111111111111", "positions_angstrom": [[5.193, 6.291, 11.633], [2.442, 7.478, 10.226], [2.293, 4.458, 9.767], [6.349, 4.383, 5.521], [6.95, 8.978, 9.061], [1.07, 4.743, 14.267], [2.904, 3.066, 10.495], [1.746, 5.949, 13.408], [3.03, 7.819, 5.873], [0.044, 4.913, 8.251], [0.048, 0.337, 9.671], [10.23, 4.159, 13.457], [7.846, 10.235, 11.372], [5.944, 6.739, 15.674], [5.328, 10.483, 14.822], [4.617, 9.996, 6.041], [5.6, 1.878, 5.527], [1.66, 4.864, 8.307], [2.139, 3.711, 7.275], [3.405, 3.659, 11.879], [7.398, 7.641, 11.316], [7.749, 3.529, 10.569], [2.475, 8.736, 9.226], [7.954, 4.515, 5.785], [6.494, 6.372, 10.709], [3.749, 8.804, 8.222], [10.024, 2.492, 7.207], [2.183, 3.877, 5.654], [6.483, 2.771, 9.876], [4.959, 3.397, 7.6], [9.077, 0.489, 14.274], [8.606, 3.972, 13.533], [3.728, 3.622, 5.224], [8.817, 10.15, 5.921], [9.662, 0.844, 5.189], [1.021, 2.878, 5.059], [1.15, 9.013, 8.22], [3.962, 2.244, 9.618], [6.285, 6.528, 9.103], [2.187, 6.271, 7.712], [1.717, 2.022, 10.888], [1.203, 0.367, 16.523], [5.723, 0.973, 8.0], [9.369, 8.608, 9.765], [2.523, 10.095, 10.154], [6.803, 7.678, 8.072], [1.872, 5.429, 5.246], [10.202, 9.527, 8.703], [5.679, 7.827, 6.903], [0.262, 9.478, 16.398], [5.149, 3.364, 5.972], [10.038, 2.383, 5.579], [9.385, 9.998, 7.422], [8.171, 4.303, 7.4], [5.798, 0.552, 6.418], [6.23, 9.508, 13.875], [9.48, 3.697, 8.148], [8.848, 3.365, 5.039], [1.014, 0.076, 12.284], [4.233, 8.568, 6.708], [7.892, 8.971, 10.41], [9.049, 3.249, 9.643], [7.244, 10.468, 6.038], [8.555, 5.945, 5.268], [9.135, 7.288, 5.988], [1.632, 0.473, 14.938], [5.34, 2.343, 8.775], [8.223, 7.359, 7.347], [0.26, 7.228, 6.165], [1.817, 6.752, 6.201], [8.934, 8.699, 5.186], [1.263, 0.433, 10.727], [0.966, 1.334, 24.525], [5.296, 4.811, 20.807], [3.56, 3.084, 23.44], [10.491, 8.322, 20.779], [8.809, 6.584, 23.417], [3.811, 10.117, 21.269], [2.444, 4.833, 23.145], [6.3, 6.576, 20.997], [7.689, 4.835, 23.132], [2.586, 3.11, 19.682], [4.931, 3.088, 24.914], [7.373, 10.078, 24.95], [6.225, 1.332, 24.536], [9.028, 10.029, 21.198], [3.561, 6.586, 23.437], [9.131, 8.298, 16.886], [8.807, 10.084, 23.416], [2.118, 3.082, 24.961], [9.305, 4.607, 19.278], [2.691, 3.033, 17.555], [6.491, 1.347, 18.875], [6.226, 4.834, 24.534], [10.176, 3.084, 24.892], [0.97, 4.831, 24.527], [9.04, 1.282, 19.278], [6.605, 4.702, 19.102], [5.189, 3.668, 16.448], [4.971, 1.34, 22.955], [4.971, 8.334, 22.953], [7.374, 6.584, 24.948], [2.116, 6.584, 24.954], [6.371, 10.105, 20.914], [7.69, 8.333, 23.129], [10.218, 1.337, 22.935], [6.376, 3.012, 20.978], [9.032, 3.027, 21.26], [10.218, 8.338, 22.937], [8.116, 3.011, 14.716], [8.941, 8.14, 14.849], [6.227, 8.331, 24.532], [7.828, 3.056, 19.482], [7.374, 3.085, 24.95], [0.97, 8.335, 24.524], [3.798, 6.696, 21.225], [3.559, 10.087, 23.436], [4.93, 10.087, 24.908], [4.7, 9.883, 16.184], [2.115, 10.084, 24.958], [2.47, 10.129, 19.585], [1.138, 6.569, 20.959], [5.24, 1.319, 20.845], [9.143, 6.598, 21.256], [10.177, 6.585, 24.891], [4.93, 6.586, 24.913], [1.359, 4.816, 19.094], [5.238, 8.324, 20.818], [1.345, 1.421, 19.426], [2.645, 6.631, 19.487], [3.859, 3.034, 21.324], [0.024, 4.867, 20.862], [8.807, 3.085, 23.417], [10.406, 1.344, 20.841], [2.442, 1.336, 23.142], [10.218, 4.832, 22.939], [8.337, 6.491, 17.198], [2.445, 8.338, 23.144], [4.968, 4.839, 22.954], [9.226, 8.431, 19.1], [10.174, 10.09, 24.89], [7.689, 1.333, 23.139], [6.503, 8.339, 19.034], [7.802, 10.072, 19.432], [3.908, 1.38, 19.334], [4.627, 1.645, 17.274], [0.112, 3.764, 17.506], [8.34, 3.242, 17.376], [1.095, 3.163, 21.122], [7.813, 5.345, 13.829], [8.088, 3.052, 12.135], [7.066, 7.441, 13.944], [8.446, 1.315, 16.312], [1.055, 10.074, 21.075], [6.377, 1.117, 15.375], [2.494, 1.739, 13.361], [3.855, 4.811, 19.444], [0.173, 1.619, 16.784], [3.034, 5.952, 11.627], [2.222, 3.579, 14.461], [7.42, 0.935, 13.133], [4.335, 0.822, 13.842], [5.016, 8.01, 17.279], [0.059, 9.578, 14.073], [7.954, 9.828, 17.267], [3.93, 8.469, 19.258], [7.47, 5.081, 10.803], [0.747, 5.053, 15.849], [3.301, 4.706, 16.413], [1.428, 8.361, 19.248], [3.331, 6.605, 17.471], [7.081, 4.749, 16.205], [2.458, 0.096, 17.49], [7.88, 6.496, 19.433]]}, "structure_after_r2SCAN": {"cell_angstrom": [10.5, 10.5, 30.0], "elements": "O O O O O Si Si O O O O O O O Si O O Si O O O Si Si Si Si O O Si O O O Si O Si O O O O O O O Si O O O Si O Si O O Si Si O O Si O Si O O Si Si O O O Si O Si O O Si O Si Hf Hf Hf Hf Hf O O O O Hf O O Hf O Hf Hf Hf O O O O Hf O Hf O O O O O O O O O O O O O O O Hf Hf O Hf O Hf O O O Hf O Hf O O O O Hf O Hf O Hf Hf Hf O O O O O O O O O Hf O Dy Dy O O O O Dy Dy O O Dy O O Dy O Dy O Dy Dy O O O O Dy O O Dy O Dy", "tags": "111011110011111000011110100010110000011011011000010000010010110001100001212121212122212122111222111222212211211212212212111122111111212212212211111111111111111111111111111111", "positions_angstrom": [[5.278, 6.292, 11.672], [2.466, 7.511, 10.227], [2.299, 4.481, 9.753], [6.349, 4.383, 5.521], [6.972, 8.982, 9.024], [0.889, 4.73, 14.063], [2.904, 3.088, 10.482], [1.59, 5.92, 13.2], [3.03, 7.819, 5.873], [0.044, 4.913, 8.251], [0.021, 0.391, 9.573], [10.088, 4.104, 13.229], [7.876, 10.234, 11.276], [5.634, 6.525, 15.378], [5.141, 10.33, 14.494], [4.617, 9.996, 6.041], [5.6, 1.878, 5.527], [1.66, 4.864, 8.307], [2.139, 3.711, 7.275], [3.447, 3.704, 11.828], [7.445, 7.608, 11.233], [7.726, 3.5, 10.481], [2.474, 8.762, 9.226], [7.954, 4.515, 5.785], [6.524, 6.352, 10.664], [3.749, 8.804, 8.222], [10.024, 2.492, 7.207], [2.183, 3.877, 5.654], [6.45, 2.762, 9.82], [4.959, 3.397, 7.6], [8.904, 0.326, 14.098], [8.482, 3.866, 13.384], [3.728, 3.622, 5.224], [8.817, 10.15, 5.921], [9.662, 0.844, 5.189], [1.021, 2.878, 5.059], [1.15, 9.013, 8.22], [3.923, 2.235, 9.588], [6.226, 6.537, 9.077], [2.187, 6.271, 7.712], [1.693, 2.062, 10.847], [0.986, 0.206, 16.253], [5.723, 0.973, 8.0], [9.401, 8.58, 9.747], [2.502, 10.152, 10.097], [6.803, 7.678, 8.072], [1.872, 5.429, 5.246], [10.202, 9.527, 8.703], [5.679, 7.827, 6.903], [0.029, 9.335, 16.109], [5.149, 3.364, 5.972], [10.038, 2.383, 5.579], [9.385, 9.998, 7.422], [8.171, 4.303, 7.4], [5.798, 0.552, 6.418], [6.016, 9.364, 13.533], [9.48, 3.697, 8.148], [8.848, 3.365, 5.039], [0.886, 0.077, 12.146], [4.233, 8.568, 6.708], [7.916, 8.954, 10.367], [9.052, 3.192, 9.609], [7.244, 10.468, 6.038], [8.555, 5.945, 5.268], [9.135, 7.288, 5.988], [1.45, 0.319, 14.691], [5.302, 2.329, 8.763], [8.223, 7.359, 7.347], [0.26, 7.228, 6.165], [1.817, 6.752, 6.201], [8.934, 8.699, 5.186], [1.221, 0.48, 10.64], [0.693, 1.117, 24.112], [5.0, 4.602, 20.369], [3.288, 2.867, 23.027], [10.226, 8.108, 20.394], [8.536, 6.367, 23.004], [3.554, 9.906, 20.88], [2.171, 4.616, 22.732], [6.033, 6.345, 20.595], [7.416, 4.618, 22.719], [2.311, 2.88, 19.286], [4.658, 2.871, 24.5], [7.1, 9.861, 24.537], [5.952, 1.116, 24.123], [8.757, 9.823, 20.788], [3.288, 6.369, 23.024], [8.929, 8.078, 16.552], [8.534, 9.867, 23.003], [1.845, 2.865, 24.548], [9.044, 4.424, 18.904], [2.408, 2.769, 17.181], [6.236, 1.114, 18.47], [5.953, 4.617, 24.12], [9.903, 2.867, 24.479], [0.697, 4.614, 24.114], [8.775, 1.051, 18.831], [6.348, 4.497, 18.661], [4.961, 3.406, 16.132], [4.698, 1.123, 22.542], [4.698, 8.117, 22.54], [7.102, 6.367, 24.535], [1.843, 6.367, 24.541], [6.105, 9.89, 20.527], [7.417, 8.116, 22.716], [9.945, 1.12, 22.522], [6.095, 2.815, 20.56], [8.756, 2.793, 20.845], [9.946, 8.121, 22.524], [8.003, 2.828, 14.5], [8.763, 7.977, 14.52], [5.954, 8.114, 24.119], [7.572, 2.853, 19.102], [7.101, 2.868, 24.537], [0.697, 8.118, 24.112], [3.543, 6.432, 20.799], [3.286, 9.87, 23.023], [4.657, 9.87, 24.495], [4.481, 9.721, 15.834], [1.842, 9.868, 24.544], [2.216, 9.906, 19.24], [0.886, 6.371, 20.579], [4.988, 1.108, 20.461], [8.883, 6.39, 20.854], [9.904, 6.368, 24.478], [4.657, 6.369, 24.5], [1.112, 4.627, 18.706], [4.984, 8.1, 20.432], [1.084, 1.187, 19.052], [2.368, 6.442, 19.088], [3.589, 2.859, 20.904], [-0.227, 4.678, 20.473], [8.534, 2.868, 23.004], [10.128, 1.121, 20.432], [2.17, 1.119, 22.729], [9.945, 4.615, 22.526], [8.094, 6.29, 16.821], [2.172, 8.121, 22.731], [4.696, 4.622, 22.541], [8.962, 8.208, 18.727], [9.901, 9.873, 24.477], [7.416, 1.116, 22.726], [6.231, 8.122, 18.662], [7.526, 9.843, 19.052], [3.648, 1.169, 18.97], [4.372, 1.401, 16.92], [-0.149, 3.623, 17.139], [8.108, 3.057, 17.058], [0.814, 2.954, 20.704], [7.626, 5.191, 13.677], [7.99, 2.971, 12.002], [6.837, 7.28, 13.735], [8.252, 1.085, 16.131], [0.784, 9.856, 20.703], [6.216, 0.928, 15.078], [2.294, 1.676, 13.26], [3.614, 4.584, 18.922], [-0.038, 1.459, 16.489], [3.06, 5.959, 11.617], [2.032, 3.568, 14.29], [7.281, 0.919, 12.998], [4.141, 0.742, 13.595], [4.733, 7.845, 16.924], [-0.132, 9.428, 13.812], [7.69, 9.555, 16.896], [3.66, 8.263, 18.9], [7.502, 5.066, 10.67], [0.465, 5.046, 15.6], [3.135, 4.51, 16.232], [1.151, 8.153, 18.856], [3.037, 6.489, 17.1], [6.822, 4.538, 15.949], [2.256, -0.13, 17.171], [7.615, 6.287, 19.048]]}, "notes_on_the_results": {"known_limit": "Where our DFT code holds a lanthanide's 4f shell in the core, it uses pslibrary's PAW files with an added f projector. That projector was set by agreement with VASP, so a repeat in VASP isn't wholly independent. "}, "run_times": ["melt and quench of 2 cells with the learned potential PET-MAD, 64 runs (174 atoms): 2,479 to 5,408 s each on 4 vCPUs (AMD EPYC, Intel Xeon).", "r²SCAN relaxation in our DFT code, 127 runs (174 atoms): 151 to 1,354 s each on 16 vCPUs (AMD EPYC, Intel Xeon).", "HSE06 single point in our DFT code, 4 runs (174 atoms): 646 to 1,273 s each on 16 vCPUs (AMD EPYC, Intel Xeon)."]}